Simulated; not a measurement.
{"formula": "Dy(OH)2Cl", "space_group": "P2_1/m", "property": "electronic permittivity and Born charges", "method": {"name": "HSE06 perturbation theory, with the ions held, on the structure from r²SCAN+rVV10", "program": "our DFT code", "known_error": "In our tests of HSE06 on 19 crystals without moments, the electronic permittivity was typically 2% from the measured one, and at worst 35% too low, but no tested crystal was molecular or hydrogen-bonded or had 4f in the core."}, "notes": ["The indices and the reflectance, at normal incidence, hold well below the gap and above the vibrations, and the polarisability is by Clausius and Mossotti's relation. A single permittivity is a mean over directions, and the single index and the reflectance follow from the mean electronic permittivity. The principal indices are listed lowest first, and the birefringence is their spread.", "Tensors have x along a and y in the plane of a and b, and a Born tensor is that of the atom at its site's listed position, with a row for each direction of the field. An element's sites are numbered in the structure's order.", "The structure's stability wasn't tested in HSE06.", "The remaining notes are on the crystal's structure and ground state.", "Dy is calculated as trivalent, with its 4f electrons held in the core, so their moment and levels are left out. Its PAW file is pslibrary's, regenerated with an added f projector that was set by agreement with VASP.", "The gap in r²SCAN+rVV10 is usually too narrow, but the 4f levels that are left out, above all Pr's and Tb's, can really lie inside a wide gap, and make the real one narrower still."], "values": {"electronic_permittivity": 3.26, "refractive_index": 1.81, "principal_refractive_indices": [1.769, 1.823, 1.825], "birefringence": 0.056, "reflectance_below_the_gap": 0.083, "electronic_polarisability_Å3_per_formula_unit": 7.08, "electronic_permittivity_tensor": [[3.16, 0, -0.07], [0, 3.33, 0], [-0.07, 0, 3.29]], "born_charges_e": [{"site": "Dy", "mean": 3.74, "tensor": [[3.67, 0, -0.05], [0, 3.99, 0], [-0.09, 0, 3.54]]}, {"site": "O1", "mean": -1.74, "tensor": [[-1.8, 0, 0.32], [0, -1.76, 0], [0.27, 0, -1.66]]}, {"site": "O2", "mean": -1.71, "tensor": [[-1.76, 0, -0.32], [0, -1.86, 0], [-0.27, 0, -1.51]]}, {"site": "H1", "mean": 0.49, "tensor": [[0.32, 0, -0.01], [0, 0.57, 0], [0.01, 0, 0.58]]}, {"site": "H2", "mean": 0.48, "tensor": [[0.51, 0, -0.08], [0, 0.4, 0], [-0.1, 0, 0.54]]}, {"site": "Cl", "mean": -1.26, "tensor": [[-0.94, 0, 0.15], [0, -1.34, 0], [0.18, 0, -1.5]]}]}, "structure": {"cell": {"a": 6.092, "b": 3.624, "c": 6.592, "beta": 108.52}, "sites": [["Dy", "2e", 0.2074, 0.25, 0.3814], ["O", "2e", 0.0564, 0.25, 0.6623], ["O", "2e", 0.603, 0.25, 0.4116], ["H", "2e", 0.1633, 0.25, 0.8067], ["H", "2e", 0.6213, 0.25, 0.2711], ["Cl", "2e", 0.7361, 0.25, 0.9328]], "relaxed_in": "r²SCAN+rVV10", "starting_structure": "a measured one from the Crystallography Open Database"}, "ground_state": {"method": "r²SCAN+rVV10", "program": "our DFT code", "energy_above_hull_meV_per_atom": 0, "magnetic_order_without_4f_moments": "none"}, "notes_on_the_results": {"notes": ["The field's first k-mesh was too coarse, so HSE06's response is from a finer one."]}, "run_times": {"this_property": ["Our DFT code, HSE06 single point (12 atoms, 16 k-points): 19 s on 16 vCPUs (AMD EPYC).", "Our DFT code, HSE06 DFPT permittivity and Born charges with their ground state, 2 runs (12 atoms): 2.3 min (16 k-points) and 7.0 min (80 k-points) on 16 vCPUs (AMD EPYC).", "Together these used 2.6 vCPU-hours."]}}